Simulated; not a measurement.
{"formula": "EuTe", "space_group": "Fm-3m", "property": "relaxed structure and ground state", "method": {"name": "revPBE", "program": "dft", "in_general": "The crystal is relaxed with density functional theory in a plane-wave PAW code, using revPBE, a GGA functional, with spin. DFT starts from a learned potential's guess (PET-MAD or PET-OMat) where that lies near the starting structure, and from the starting structure too where the guess goes far. A few collinear magnetic orders are tried wherever a moment survives, and the relaxation keeps the starting symmetry unless such an order lowers it. All this is at 0 K, for perfectly ordered crystals, without zero-point energy, spin–orbit coupling, a Hubbard U or long-range dispersion forces.", "caveats": ["The ground state's runs didn't search the filling of the open d or f shell, so a state of lower energy, perhaps with a gap, may have been missed."]}, "notes": ["Eu's 4f electrons are in the valence. Functionals often place such levels poorly, and we haven't tested revPBE on them."], "values": {"volume_Å3_per_atom": 36.35, "density_g_per_cm3": 6.38, "formation_energy_eV_per_atom": -1.685, "band_gap_eV": 0.0, "magnetic_order": "ferromagnetic", "net_spin_moment_μB_per_formula_unit": 7.0, "largest_atomic_spin_moment_μB": 6.88}, "structure": {"cell": {"a": 6.625}, "sites": [["Eu", "4a", 0, 0, 0], ["Te", "4b", 0.5, 0.5, 0.5]], "relaxed_in": "revPBE", "starting_structure": "a measured one from the Crystallography Open Database", "before_relaxation": {"space_group": "Fm-3m", "cell": {"a": 6.572}, "sites": [["Eu", "4a", 0, 0, 0], ["Te", "4b", 0.5, 0.5, 0.5]]}}, "measured": ["Measured at an unlisted temperature: a = 6.572 Å (Klemm and Senff, Zeitschrift für anorganische und allgemeine Chemie, 1939; COD 1010578). Cells that old were often given in kX units, and so may be 0.2% too short. The relaxed volume is 2.4% larger."], "notes_on_the_results": {"notes": ["Relaxed EuTe: space group Fm-3m, 2 atoms in the primitive cell, 36.35 Å³ per atom, 6.38 g/cm³", "Neighbours: Eu has 6 Te at 3.31 Å [EuTe₆ octahedron]. Te has 6 Eu at 3.31 Å.", "Formation energy: −1.685 eV per atom, from bcc Eu (space group Im-3m, antiferromagnetic in revPBE) and trigonal Te (space group P3_121).", "Magnetism: ferromagnetic, with a net moment of 7.00 μB per formula unit (μ₀M = 1.122 T). The pairs that Te bridges at over 140° are Eu–Te–Eu at 6.63 Å (180°). The moments within atomic spheres, whose radii are about 0.4 of each atom's shortest bond and so grow with it, are Eu 6.88, Te −0.07 μB.", "This is the lowest state found from five collinear starts. On the structure relaxed from parallel spins, rougher runs with fewer k-points give the states these energies in meV per Eu, by the share of Eu–Eu pairs that are opposed: parallel, 0; 1/3 at 4.68 Å and 1/3 at 6.63 Å, +10.1; half at 4.68 Å and all at 6.63 Å, +14.5; 2/3 at 4.68 Å and none at 6.63 Å, +16.4. With each relaxed and with the full k-points, the best other state of short period lies 14.1 meV per Eu higher. An order that turns over less often, as with two layers up and two down, or unevenly, as with one spin in four, lies closer to parallel spins, at +9.9 meV per Eu with the full k-points, but isn't counted as the best other state. The list leaves out further states, from +17.8 up.", "Band gap (revPBE): none, as the valence and conduction bands overlap, by at least 0.18 eV. The density of states at the Fermi level, averaged over about 0.1 eV, is 0.25 per eV per atom. Its spin polarisation is 100%, in favour of the majority spin. It is a half-metal: the minority spin has a gap of 1.82 eV, with the Fermi level 1.67 eV above the gap's lower edge."]}, "run_times": {"this_calculation": ["revPBE single point, 7 runs (spin-polarised): from 1 s (2 atoms, 5×5×5 k-mesh) to 32 s (8 atoms, 256 k-points, light settings) on 4 vCPUs (Intel Xeon), summing to 91 s.", "revPBE relaxation, 4 runs (2 atoms, spin-polarised): from 9 s (11×11×11 k-mesh, 2 steps) to 17 s (3,456 k-points, 2 steps) on 4 vCPUs, summing to 54 s.", "revPBE relaxation, 2 runs (spin-polarised, 4 steps): 39 s (4 atoms, 1,728 k-points) and 2.1 min (8 atoms, 864 k-points) on 16 vCPUs (Intel Xeon).", "revPBE single point with band energies, 4 runs (2 atoms, 3,456 k-points, spin-polarised): from 8 s (bands at 8 k-points) to 21 s (bands at 332 k-points) on 4 vCPUs, summing to 58 s.", "Together these used 58 vCPU-minutes."]}}